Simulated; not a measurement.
{"formula": "C15H11N3O4S", "space_group": "P2_1", "property": "refractive index and optical absorption", "method": {"name": "r²SCAN+rVV10 by independent particles, moved to HSE06's gap, without excitons, local fields, phonons or spin–orbit coupling", "program": "dft", "known_error": "In our tests on three crystals of molecules or rare-gas atoms the refractive index was 6 to 9% too high, partly because their relaxed cells are denser than the measured ones."}, "notes": ["Local fields, which are strong in a molecule or a molecular ion, would lower the index most along its bonds, and can halve the birefringence, though they hardly changed a carbonate's.", "The onsets rest on HSE06's gap, which is too narrow in such crystals, and leave out excitons, which lower a real edge and so take back much of that error, or reverse it. In our two tests, that gap lay 0.3 and 0.4 eV above the measured edge of absorption.", "Coordinates of k are in the reciprocal axes of the conventional cell."], "caution": "The crystal's structure or ground state is in some doubt; see the notes after the results.", "values": {"refractive_index_at_long_wavelengths": 1.9, "electronic_permittivity": 3.6, "refractive_index_at_589_nm": 2.02, "refractive_index_at_589_nm_by_polarisation": {"at 26° from a": 1.89, "along b": 2.07, "at 16° from c": 2.11}, "birefringence_at_long_wavelengths": 0.173, "birefringence_at_589_nm": 0.222, "abbe_number": null, "onset_of_direct_absorption_at_1_per_μm_eV": 2.32, "onset_above_band_gap_eV": 0.02, "onset_of_direct_absorption_at_10_per_μm_eV": 3.69, "direct_absorption_at_589_nm_per_μm": 0, "efficiency_of_an_ideal_solar_cell_0.5_μm_thick_by_direct_absorption_percent": 14.9}, "structure": {"cell": {"a": 4.916, "b": 20.095, "c": 6.859, "beta": 99.56}, "sites": [["C", "2a", 0.0011, 0, 0.4636], ["C", "2a", -0.0226, 0.2495, 0.6263], ["C", "2a", 0.0121, 0.4649, 0.7117], ["C", "2a", 0.0684, 0.2682, 0.4557], ["C", "2a", 0.0891, 0.1937, 0.7341], ["C", "2a", 0.1878, 0.9171, 0.2756], ["C", "2a", 0.2126, 0.9857, 0.6199], ["C", "2a", 0.2706, 0.2296, 0.3834], ["C", "2a", 0.2864, 0.1552, 0.6673], ["C", "2a", 0.3516, 0.6468, 0.7449], ["C", "2a", 0.3977, 0.902, 0.4313], ["C", "2a", 0.3778, 0.1712, 0.4868], ["C", "2a", 0.3724, 0.2456, 0.2087], ["C", "2a", 0.4099, 0.9368, 0.607], ["C", "2a", 0.4385, 0.7044, 0.8548], ["H", "2a", -0.0158, 0.3114, 0.3718], ["H", "2a", 0.0244, 0.1808, 0.8725], ["H", "2a", 0.1516, 0.5379, 0.5214], ["H", "2a", 0.1832, 0.7774, 0.3199], ["H", "2a", 0.1717, 0.4748, 0.837], ["H", "2a", 0.2056, 0.6132, 0.7968], ["H", "2a", 0.3006, 0.2904, 0.1276], ["H", "2a", 0.3567, 0.7157, 0.9881], ["H", "2a", 0.3943, 0.5896, 0.2475], ["H", "2a", 0.4297, 0.4267, 0.268], ["H", "2a", 0.4516, 0.3642, 0.5861], ["O", "2a", 0.0219, 0.5564, 0.1349], ["O", "2a", 0.0148, 0.392, 0.0446], ["O", "2a", 0.3692, 0.8431, 0.0742], ["O", "2a", 0.4288, 0.0018, 0.9889], ["N", "2a", 0.18, 0.8816, 0.0886], ["N", "2a", 0.4145, 0.102, 0.7811], ["N", "2a", 0.4365, 0.6306, 0.5789], ["S", "2a", 0.2478, 0.0354, 0.8349]], "relaxed_in": "r²SCAN+rVV10", "starting_structure": "a measured one from the Crystallography Open Database"}, "ground_state": {"method": "r²SCAN+rVV10", "program": "dft", "energy_above_hull_meV_per_atom": 344, "magnetic_order": "none"}, "notes_on_the_results": {"notes": ["Every transition is moved up by 0.69 eV, which makes the least direct gap 2.31 eV, as in HSE06. That is also its band gap.", "The transition across r²SCAN+rVV10's least direct gap, at the zone-boundary point k = (0.5, 0, 0), is weak: its Kane energy 2|p|²/m is 0.10 eV, as a mean over polarisations. Several states lie at each end, and the Kane energy is summed over those at one end. The first transition at that point whose mean Kane energy is 1 eV or more lies 1.36 eV higher.", "Some polarisation reaches 1 per μm at 2.31 eV, and at 3.48 eV all of them do, a spread of 1.17 eV. The first polarisation lies along b and the last perpendicular to the bc plane, 90° apart. In between, the strongest absorption falls back to 0.88 per μm, at 3.32 eV.", "Up to 9 eV, the mean ε₂, smoothed by 0.1 eV, has 6 peaks, of which the lowest in energy and the most prominent are 0.59 at 2.7 eV, 2.9 at 4.0 eV, 4.4 at 5.1 eV and 3.9 at 6.1 eV.", "The mean index rises by 0.1028 from 656 to 486 nm, for an Abbe number of 10.0, which doesn't count, since the crystal absorbs at or near those wavelengths.", "Sunlight (AM1.5G) offers 8.8 mA/cm² above the band gap of 2.31 eV, of which a film 500 nm thick on a mirror, with no reflection at its front, absorbs 8.1. With only the radiative loss of a perfect absorber with that gap, a film's efficiency would be 14.9%.", "The remaining notes are on the crystal's structure and ground state.", "Its volume ends 6% smaller than in the measured structure from which it began. The calculation leaves out thermal and zero-point expansion.", "In our tests on crystals of molecules, so narrow a gap in r²SCAN+rVV10 was typically 25 to 40% narrower than HSE06's, which may itself be too narrow."]}, "run_times": {"this_property": ["HSE06 single point with band energies (68 atoms, 18 k-points, bands at 6 k-points): 1.7 min on 32 vCPUs (Intel Xeon).", "r²SCAN+rVV10 single point with independent-particle optics (68 atoms, 24 k-points, 12-point k-mesh for the optics, 279 bands, k·p interpolation between the k-points): 63 s on 16 vCPUs (Intel Xeon).", "r²SCAN+rVV10 single point with independent-particle optics (68 atoms, 24 k-points, 1 k-point for the optics, 88 empty bands): 1.7 min on 16 vCPUs (Intel Xeon).", "Together these used 98 vCPU-minutes."]}}